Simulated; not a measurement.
{"material": "amorphous SiO₂/largely crystalline HfO₂ with an oxide layer of 50% Al and 50% Ca", "family": "dipole layers between amorphous silica and largely crystalline hafnia", "design": {"dopant": "Ca", "codopant": "Al", "share": 50}, "added_cations_1e14_per_cm2": {"Al": 3.63, "Ca": 3.63}, "method": "Learned potentials made this structure. NEP89 quenched the two films, and PET-MAD relaxed them, and then, with every mass set to 25 u, melted the middle of the stack at 5000 K, held it at 3200 K for 4.5 ps, cooled it to 1400 K in 9 ps and then to 100 K, and relaxed it. r²SCAN at 500 eV (PAW, Γ point, dipole correction) then relaxed it for up to 12 steps, towards 0.12 eV/Å. Atoms tagged 0 stayed where the potentials put them, and those tagged 2 moved as one body. The undoped stacks' and crystalline oxides' values were calculated beforehand in the DFT code, with the same PAW files. A threshold shift is the vacuum step of a blank, which is the same stack with a layer of HfO₂, less this stack's.", "check_against_measurements": "This method missed its check: for six elements, differences between mean shifts were 0.32 V off, where 0.25 was allowed and predicting no change gives 0.44. That supports a large change's direction, and not its size. The other quantities are unchecked. Measured with Al alone, in other stacks: +40 mV for each 10¹⁴/cm² (Suarez-Segovia et al., IEEE Electron Device Letters), and +0.12 V for 0.56 nm of its oxide (Zheng et al., IEEE Transactions on Electron Devices, 2022). No measured shift was compared for Ca.", "limits": "There is no silicon channel, gate metal or fixed charge, and the layer was put at the interface by hand. The potentials have no explicit long-range electrostatics. PET-MAD's energies favour large dipoles more than r²SCAN's do, so it probably exaggerates differences between layers. The slab's free faces can set its gap. The melt's height is fixed by an assumed volume for each oxide, which the added thickness mostly repeats.", "note": "This is one small glass. Its step scatters from glass to glass by 0.6 to 1.2 V, depending on the layer, so only the mean of many is a prediction. A state's shares are as the DFT code divides it among the atoms, and another division would give other shares.", "zero_of_the_shifts": "The blank only adds HfO₂ to HfO₂, which should shift nothing, yet its vacuum step lies 0.26 ± 0.05 V from that of the stack with no layer, for an unknown cause. So the zero of these shifts is unsure by about that much, and those from the blank were mostly more negative than the measured ones.", "threshold_shift_of_all_cells_V": {"mean": -0.407, "standard_error": 0.08, "cells": 128, "mean_from_the_stack_with_no_layer": -0.143}, "r2SCAN": {"vacuum_step_hafnia_less_silica_eV": -1.879, "slab_gap_eV": 3.827, "highest_filled_state_shares": {"O": 0.96, "Si": 0.02, "Hf": 0.0, "Al": 0.02, "Ca": 0.01}, "lowest_empty_state_shares": {"O": 0.4, "Si": 0.0, "Hf": 0.6, "Al": 0.0, "Ca": 0.0}, "threshold_shift_V": 0.239, "largest_force_left_eV_per_angstrom": 0.119, "dopants": {"Al": {"effective_coordination_number": 3.96, "oxygen_bond_angstrom": 1.761, "share_of_its_oxygens_on_Si": 0.67, "share_of_its_oxygens_on_Hf": 0.27}, "Ca": {"effective_coordination_number": 4.63, "oxygen_bond_angstrom": 2.361, "share_of_its_oxygens_on_Si": 0.71, "share_of_its_oxygens_on_Hf": 0.35}}, "Si_O_Si_bridges": 39, "oxygens_on_one_Si": 18, "O_O_bonds": 0}, "HSE06_on_that_structure": {"vacuum_step_hafnia_less_silica_eV": -2.006, "slab_gap_eV": 4.919}, "structure_from_the_learned_potentials": {"cell_angstrom": [10.5, 10.5, 28.0], "elements": "O O Si O Si O Si O O O O Si O Si O O Si O O O O O O Si O O O O Si O O O Si Si Si O O Si O O Si O Si O O Si Si O O Si O Si Si O Si Si O O O O O O O O O O O Si O O Si Si O O Hf Hf O O O Hf Hf O O O O Hf Hf O Hf O Hf Hf O O O O O O O Hf Hf O O O O O O O O O Hf Hf O O O Hf Hf O O Hf O Hf O O O O Hf O Hf Hf O Hf Hf O O O O O Hf O Hf O O O O O Al Ca Ca O O Ca Al O O O O O Al O Ca Al", "tags": "000011001110110101010000001100001000010110110011101011110100011001001010111221221112122122212111212211112111122112121222212221112221122212121221111111111111111111", "positions_angstrom": [[2.664, 7.051, 7.238], [5.564, 3.476, 7.71], [6.219, 0.589, 6.74], [2.446, 10.055, 8.65], [5.889, 2.9, 11.036], [5.971, 3.04, 15.385], [6.163, 3.412, 6.209], [1.375, 8.033, 5.205], [9.835, 10.313, 14.56], [6.684, 6.994, 9.853], [9.95, 0.619, 12.065], [8.824, 4.387, 7.027], [5.473, 2.727, 12.611], [0.989, 10.266, 18.376], [7.292, 1.156, 7.852], [9.949, 4.047, 11.762], [5.41, 6.345, 5.716], [4.204, 7.385, 9.434], [6.736, 7.254, 5.406], [8.438, 0.495, 9.94], [0.376, 8.959, 7.457], [8.032, 5.595, 7.707], [9.531, 3.603, 8.267], [0.558, 3.048, 8.289], [3.46, 4.846, 8.288], [6.916, 9.828, 6.005], [6.062, 1.483, 10.272], [6.152, 9.544, 9.487], [0.179, 8.973, 5.858], [4.008, 6.889, 5.022], [3.392, 2.081, 8.31], [5.607, 4.732, 5.392], [1.034, 3.878, 11.311], [7.649, 8.38, 6.197], [3.836, 6.4, 8.165], [9.908, 4.815, 5.887], [5.872, 1.86, 5.743], [9.388, 10.139, 10.88], [5.21, 6.528, 7.314], [1.556, 7.743, 9.688], [3.881, 9.078, 12.663], [7.77, 8.082, 7.808], [5.535, 8.134, 10.12], [8.198, 6.022, 12.146], [9.162, 8.438, 5.56], [3.307, 0.58, 7.687], [7.945, 6.822, 8.8], [0.269, 9.94, 9.981], [1.759, 5.29, 11.162], [0.934, 4.253, 5.781], [0.177, 7.308, 12.202], [4.21, 3.451, 8.573], [6.945, 0.483, 9.377], [2.487, 6.898, 19.01], [1.136, 9.032, 8.889], [9.241, 0.962, 13.535], [0.987, 2.714, 5.16], [4.658, 3.54, 10.156], [1.383, 4.032, 7.31], [1.86, 5.415, 5.148], [4.829, 0.07, 7.436], [1.052, 3.003, 9.828], [7.304, 3.725, 11.036], [2.594, 0.757, 6.232], [7.766, 3.491, 6.228], [10.054, 2.245, 14.139], [0.278, 0.039, 5.352], [2.464, 6.873, 5.618], [2.356, 10.06, 19.236], [0.528, 1.597, 7.541], [8.36, 4.446, 12.075], [1.073, 1.298, 6.011], [4.949, 5.244, 17.371], [10.119, 4.992, 17.233], [3.526, 5.079, 18.784], [2.538, 8.624, 22.558], [1.068, 8.626, 21.164], [1.312, 3.073, 15.731], [9.038, 8.635, 20.957], [2.54, 1.622, 22.557], [6.306, 6.866, 17.728], [10.232, 0.096, 19.359], [5.092, 8.485, 17.302], [1.392, 10.375, 22.978], [7.666, 1.21, 13.539], [2.539, 5.12, 22.555], [10.456, 3.373, 21.442], [9.754, 1.925, 17.165], [7.792, 5.125, 22.542], [3.837, 6.872, 22.927], [5.202, 6.874, 21.452], [3.538, 1.441, 18.743], [3.836, 10.373, 22.933], [7.709, 6.896, 19.162], [6.983, 1.554, 17.422], [0.506, 6.817, 15.456], [9.039, 1.624, 20.96], [7.567, 8.596, 17.271], [1.071, 5.122, 21.159], [5.2, 10.374, 21.454], [8.84, 5.147, 18.782], [8.019, 3.945, 13.591], [4.972, 10.374, 19.319], [8.629, 8.895, 11.477], [3.784, 8.628, 20.972], [1.563, 1.116, 17.623], [10.221, 6.907, 19.085], [4.898, 3.04, 18.842], [0.18, 9.047, 17.609], [6.314, 8.625, 21.158], [5.203, 3.373, 21.451], [8.899, 8.618, 18.822], [10.138, 3.388, 19.336], [6.316, 1.622, 21.165], [7.464, 5.269, 17.131], [10.457, 6.874, 21.44], [0.502, 1.224, 15.614], [9.089, 6.877, 22.91], [6.646, 10.372, 22.976], [7.791, 8.625, 22.543], [9.042, 5.126, 20.957], [1.056, 6.923, 17.303], [1.392, 3.374, 22.978], [9.087, 10.377, 22.92], [3.788, 1.621, 20.971], [2.464, 3.22, 18.96], [6.246, 10.222, 17.708], [2.58, 8.524, 16.904], [7.794, 1.623, 22.548], [10.454, 10.377, 21.445], [3.836, 3.369, 22.927], [3.643, 8.473, 18.777], [8.619, 1.734, 18.808], [6.316, 5.125, 21.157], [6.647, 3.377, 22.973], [1.394, 6.871, 22.973], [5.003, 6.873, 19.335], [9.087, 3.376, 22.913], [6.244, 3.558, 17.263], [3.788, 5.12, 20.971], [0.91, 3.446, 17.659], [1.07, 1.625, 21.163], [6.648, 6.876, 22.971], [7.743, 10.331, 19.118], [7.619, 3.494, 18.926], [3.402, 0.084, 12.211], [1.653, 7.04, 11.305], [10.107, 4.593, 14.801], [3.405, 1.92, 13.583], [1.851, 2.806, 12.208], [4.255, 0.471, 16.965], [1.865, 0.953, 10.862], [6.785, 2.706, 13.879], [2.118, 5.144, 17.353], [2.146, 0.23, 15.037], [9.269, 6.834, 9.678], [5.09, 8.508, 11.651], [4.207, 9.158, 14.289], [9.149, 7.232, 11.385], [2.638, 8.025, 12.449], [0.759, 8.485, 14.004], [3.428, 9.727, 15.799]]}, "structure_after_r2SCAN": {"cell_angstrom": [10.5, 10.5, 28.0], "elements": "O O Si O Si O Si O O O O Si O Si O O Si O O O O O O Si O O O O Si O O O Si Si Si O O Si O O Si O Si O O Si Si O O Si O Si Si O Si Si O O O O O O O O O O O Si O O Si Si O O Hf Hf O O O Hf Hf O O O O Hf Hf O Hf O Hf Hf O O O O O O O Hf Hf O O O O O O O O O Hf Hf O O O Hf Hf O O Hf O Hf O O O O Hf O Hf Hf O Hf Hf O O O O O Hf O Hf O O O O O Al Ca Ca O O Ca Al O O O O O Al O Ca Al", "tags": "000011001110110101010000001100001000010110110011101011110100011001001010111221221112122122212111212211112111122112121222212221112221122212121221111111111111111111", "positions_angstrom": [[2.664, 7.051, 7.238], [5.564, 3.476, 7.71], [6.219, 0.589, 6.74], [2.446, 10.055, 8.65], [5.967, 2.844, 10.943], [6.124, 2.32, 15.219], [6.163, 3.412, 6.209], [1.375, 8.033, 5.205], [9.95, 9.793, 14.296], [6.718, 6.942, 9.834], [10.078, 0.473, 11.955], [8.824, 4.387, 7.027], [5.606, 2.598, 12.518], [1.518, 9.374, 18.056], [7.292, 1.156, 7.852], [10.069, 3.94, 11.8], [5.41, 6.345, 5.716], [4.227, 7.373, 9.418], [6.736, 7.254, 5.406], [8.472, 0.396, 9.91], [0.376, 8.959, 7.457], [8.032, 5.595, 7.707], [9.531, 3.603, 8.267], [0.558, 3.048, 8.289], [3.46, 4.846, 8.288], [6.916, 9.828, 6.005], [6.081, 1.412, 10.215], [6.196, 9.493, 9.393], [0.179, 8.973, 5.858], [4.008, 6.889, 5.022], [3.392, 2.081, 8.31], [5.607, 4.732, 5.392], [1.14, 3.789, 11.272], [7.649, 8.38, 6.197], [3.836, 6.4, 8.165], [9.908, 4.815, 5.887], [5.872, 1.86, 5.743], [9.429, 9.998, 10.804], [5.21, 6.528, 7.314], [1.616, 7.652, 9.592], [3.963, 8.914, 12.584], [7.77, 8.082, 7.808], [5.586, 8.102, 10.04], [8.266, 5.857, 12.155], [9.162, 8.438, 5.56], [3.307, 0.58, 7.687], [7.971, 6.809, 8.779], [0.305, 9.813, 9.939], [1.877, 5.18, 11.054], [0.934, 4.253, 5.781], [0.242, 7.114, 12.078], [4.21, 3.451, 8.573], [6.986, 0.424, 9.334], [3.048, 5.975, 18.749], [1.188, 8.969, 8.844], [9.37, 0.577, 13.444], [0.987, 2.714, 5.16], [4.718, 3.529, 10.142], [1.383, 4.032, 7.31], [1.86, 5.415, 5.148], [4.829, 0.07, 7.436], [1.072, 2.916, 9.819], [7.411, 3.619, 10.936], [2.594, 0.757, 6.232], [7.766, 3.491, 6.228], [10.22, 1.754, 14.18], [0.278, 0.039, 5.352], [2.464, 6.873, 5.618], [2.883, 9.141, 18.917], [0.528, 1.597, 7.541], [8.448, 4.287, 12.029], [1.073, 1.298, 6.011], [5.501, 4.376, 17.113], [10.68, 4.071, 16.916], [4.075, 4.195, 18.493], [3.108, 7.697, 22.232], [1.638, 7.7, 20.838], [2.013, 2.073, 15.411], [9.608, 7.708, 20.631], [3.11, 0.695, 22.231], [6.878, 5.968, 17.404], [10.756, -0.841, 19.046], [5.663, 7.587, 17.01], [1.962, 9.448, 22.652], [7.804, 0.834, 13.381], [3.109, 4.193, 22.229], [11.026, 2.446, 21.116], [10.25, 1.072, 16.923], [8.363, 4.199, 22.216], [4.407, 5.946, 22.602], [5.772, 5.948, 21.126], [4.038, 0.536, 18.473], [4.406, 9.446, 22.607], [8.28, 5.986, 18.829], [7.49, 0.685, 17.103], [0.911, 6.005, 15.222], [9.609, 0.698, 20.634], [8.144, 7.694, 16.932], [1.641, 4.196, 20.833], [5.77, 9.447, 21.128], [9.404, 4.227, 18.466], [8.137, 3.615, 13.489], [5.529, 9.461, 18.994], [8.674, 8.77, 11.439], [4.355, 7.701, 20.646], [2.045, 0.279, 17.394], [10.785, 5.995, 18.76], [5.45, 2.166, 18.63], [0.716, 8.15, 17.287], [6.884, 7.698, 20.832], [5.773, 2.446, 21.125], [9.451, 7.72, 18.492], [10.718, 2.488, 19.015], [6.886, 0.696, 20.839], [8.024, 4.33, 16.816], [11.028, 5.948, 21.114], [0.83, 0.44, 15.359], [9.659, 5.951, 22.584], [7.216, 9.445, 22.65], [8.361, 7.699, 22.217], [9.612, 4.199, 20.631], [1.621, 6.026, 17.018], [1.962, 2.448, 22.652], [9.658, 9.45, 22.594], [4.358, 0.694, 20.645], [3.02, 2.351, 18.653], [6.783, 9.326, 17.358], [3.14, 7.557, 16.662], [8.364, 0.696, 22.222], [11.024, 9.45, 21.119], [4.406, 2.443, 22.601], [4.214, 7.56, 18.478], [9.127, 0.835, 18.54], [6.886, 4.199, 20.831], [7.217, 2.451, 22.647], [1.965, 5.945, 22.647], [5.583, 5.98, 19.026], [9.657, 2.449, 22.587], [6.735, 2.674, 17.049], [4.358, 4.193, 20.645], [1.503, 2.566, 17.332], [1.64, 0.698, 20.837], [7.218, 5.949, 22.645], [8.262, 9.421, 18.774], [8.168, 2.597, 18.679], [3.423, -0.042, 12.353], [1.722, 6.924, 11.181], [10.316, 4.018, 14.552], [3.614, 1.95, 13.588], [1.945, 2.742, 12.21], [4.664, -0.406, 16.722], [1.849, 0.801, 10.968], [6.938, 2.318, 13.692], [2.693, 4.252, 17.01], [2.174, -0.964, 15.019], [9.3, 6.766, 9.646], [5.168, 8.5, 11.544], [4.552, 8.716, 14.094], [9.177, 7.097, 11.358], [2.723, 7.866, 12.321], [0.894, 7.886, 14.001], [3.734, 8.935, 15.598]]}, "run_times": ["melt and quench of 2 cells with the learned potential PET-MAD, 64 runs (162 atoms): 1,917 to 4,628 s each on 4 vCPUs (AMD EPYC, Intel Xeon).", "r²SCAN relaxation, 128 runs (162 atoms): 103 to 1,247 s each on 16 vCPUs (AMD EPYC, Intel Xeon).", "HSE06 single point, 4 runs (162 atoms): 404 to 486 s each on 16 vCPUs (AMD EPYC)."]}